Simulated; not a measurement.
{"formula": "Pt8In2Sb", "space_group": "P4/mmm", "property": "orbital make-up of the electronic states", "method": {"name": "r²SCAN, with Löwdin's projections of the states", "program": "our DFT code", "known_error": "In our tests on 61 crystals, our DFT code and VASP agreed within 0.05 eV on a centre and 1 point on a share nine times in ten, but another choice of orbitals often changes a share by 10 to 60% of itself, and typically moves a centre by 0.1 eV, or by 0.3 for an early metal's d and 0.7 for a metal's p."}, "notes": ["Our DFT code projects the states on free atoms' orbitals, made orthogonal by Löwdin's method, and our own script averages over energy, so counts and shares are approximate.", "A shell's centre is the mean energy of the middle 80% of its filled states, over all its element's atoms, and its marks are the means around their 10% and 90% points. Its count includes its share of the bonds, so a formally empty shell has one too.", "Energies are from the Fermi level, and states are counted down to −12 eV, or −17 for In 5s, In 5p, Sb 5s and Sb 5p. A shell may have gaps between its marks, so its centre is a mean and needn't be a level. Weight in a distant band can pull a mark far out, and the centre too.", "Densities of states are of both spins, and are converged to about 5%, except beside narrow peaks and in dips. Those at the Fermi level are averaged over about 0.1 eV, so beside a steep edge they take in its tail.", "The rest of the states lies in shells that aren't named, such as most elements' outer s, or in no orbital, as between the atoms. Most metals' empty p shells aren't projected on, so their neighbours' counts and shares take in part of that weight.", "These states are calculated without spin–orbit coupling, which would split In 5p, Pt 5d and Sb 5p."], "values": {"filled_shells": {"Pt 5d": {"electrons_per_atom": 9.0, "centre_eV": -3.12, "lower_mark_eV": -5.5, "upper_mark_eV": -1.0}, "In 5s": {"electrons_per_atom": 1.1, "centre_eV": -6.56, "lower_mark_eV": -9.0, "upper_mark_eV": -0.7}, "In 5p": {"electrons_per_atom": 2.1, "centre_eV": -4.69, "lower_mark_eV": -7.5, "upper_mark_eV": -1.6}, "Sb 5s": {"electrons_per_atom": 1.5, "centre_eV": -10.64, "lower_mark_eV": -11.9, "upper_mark_eV": -4.0}, "Sb 5p": {"electrons_per_atom": 3.3, "centre_eV": -4.69, "lower_mark_eV": -7.0, "upper_mark_eV": -0.9}}, "states_at_the_fermi_level_per_eV_per_atom": 0.48, "mean_states_per_eV_per_atom_in_ranges_from_the_fermi_level": {"−1.5 to 0 eV": 0.87, "−0.3 to 0 eV": 0.67, "0 to 0.3 eV": 0.29, "0 to 1.5 eV": 0.32}, "shares_at_the_fermi_level_percent": {"Pt 5d": 82, "In 5s": 4, "Sb 5p": 4, "In 5p": 4, "the rest": 6}, "states_at_the_fermi_level_per_eV_per_atom_of_its_element": {"Pt 5d": 0.54, "In 5s": 0.11, "In 5p": 0.092, "Sb 5s": 0.014, "Sb 5p": 0.21}}, "structure": {"cell": {"a": 4.021, "c": 11.586}, "sites": [["Pt", "2e", 0, 0.5, 0.5], ["Pt", "2g", 0, 0, 0.328], ["Pt", "4i", 0, 0.5, 0.1534], ["In", "2h", 0.5, 0.5, 0.3268], ["Sb", "1a", 0, 0, 0]], "relaxed_in": "r²SCAN", "starting_structure": "a calculated one, made by putting other elements into a structure from the Materials Project or the Crystallography Open Database and relaxing it with the learned potential PET-OMat"}, "ground_state": {"method": "r²SCAN", "program": "our DFT code", "energy_above_hull_meV_per_atom": 0, "magnetic_order": "none"}, "notes_on_the_results": {"notes": ["Within 1.5 eV of the Fermi level the density of states, per eV and atom and averaged over about 0.1 eV, is highest (1.61) at the lower end of that range. Within 1.5 eV of the Fermi level it is lowest (0.090) at +0.55 eV."]}, "run_times": {"this_property": ["Our DFT code, r²SCAN single point with density of states (11 atoms, 243 k-points, 1,536-point k-mesh for the density of states): 22 s on 16 vCPUs (AMD EPYC)."]}}